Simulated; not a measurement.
{"material": "amorphous Si₁O₁.₇₁N₀.₁₉ on Si", "family": "amorphous insulators on silicon, germanium and other cubic channels", "design": {"channel": "Si", "host": "Si", "guest": null, "share": 0.4, "nitrogen": 0.1}, "what": "one periodic stack of amorphous Si₁O₁.₇₁N₀.₁₉ and Si(001), with two interfaces", "formula": "N10O91Si133", "method": "A stack is periodic, with two abrupt interfaces on Si(001), and has no native oxide, interlayer, hydrogen or fixed charge. The insulator has just enough extra anions to take the electrons of the faces' cut bonds. The insulator was melted and quenched between the faces by the learned potential PET-MAD, with every mass set to 25 u, under restraints that keep the channel whole, its back bonds free of anions, the anions apart and the film unpolarised. Then r²SCAN relaxed it for up to about eight steps at one k-point, with the channel's inner planes held, and lined up the two sides by the potentials at their atoms. The insulator's edges are medians over 6 cells of the glass alone, which PET-MAD quenched and r²SCAN relaxed. They are from PBE0 with 1/ε∞ of exact exchange, in one snapshot of PET-MAD's zero-point and 300 K vibrations. The channel's edges are HSE06's at r²SCAN's lattice, with the valence edge raised as spin–orbit coupling raises r²SCAN's. The code is our DFT code, but for the channel's lattice and spin–orbit shift and the glass's ε∞, which are VASP's.", "check_against_measurements": {"summary": "This method failed its check, against internal photoemission from one group on 12 channels and photoemission from seven groups on silicon. Between channels, a change in the insulator's conduction edge over the channel's valence edge was 0.68 eV off (root mean square), where 0.5 was allowed and predicting no change gives 0.70. A change of insulator was 0.69 eV off for electrons, against 0.64, and 0.87 for holes, against 0.92. Without silica, both were about twice as far off as predicting no change. Against internal photoemission, the conduction edges of insulators other than silica lay 0.5 eV too low on silicon, on average, and 0.5 eV too high on germanium. Barriers for holes were 0.7 eV too high on average, and Al₂O₃'s and HfO₂'s on silicon 0.9 to 2.3 eV too high. Nine of the alloy channels weren't compared, SiGe among them. The channel's gap, which the barrier for electrons subtracts, is unchecked, as are the density, the permittivity and the bonds.", "properties": {}}, "caveats": ["The potential feels no long-range field, and it sets where the ions near the interface end up, and so the interface's dipole. Melting eight pairs again in r²SCAN moved their mean barriers by up to 0.7 eV, and the standard errors leave that out.", "A stack has a gap if r²SCAN gives it over 0.3 eV at its one k-point. The others are averaged in, and the mean is unsound if they are the majority.", "By our own rule, a cell is partly crystallised if its cations' strongest Bragg peak is over half a perfect crystal's. Glassy ones have 0.15 to 0.4 of it, and some lie between.", "The hybrid's gaps of these glasses can miss those of real films by about 2 eV either way. Silica's is 9.9 eV against a measured 8.9 (Afanas'ev and Stesmans, 2000)."], "against_photoemission": "This very pair wasn't compared. In the check's SiO₂ on Si, the insulator's conduction edge over the channel's valence edge is 0.11 eV below the median of 3 series of measurements (whose values span 0.2 eV), and the barrier for holes is 1.13 eV above the median of 5 series of measurements (whose values span 0.5 eV). Nitrogen moves the valence edge, and this design may miss by another amount.", "this_stack": {"electron_barrier_ev": 3.468, "hole_barrier_ev": 3.961, "r2scan_gap_at_one_k_point_ev": 0.464}, "mean_of_all_stacks": {"electron_barrier_ev": 2.568, "hole_barrier_ev": 4.861, "percent_with_a_gap": 100.0}, "partly_crystallised": false, "strongest_bragg_peak_of_the_cations": 0.181, "mean_atom_of_the_channel_faces": {"bonds_to_insulator_anions": 1.938, "bonds_to_insulator_cations": 0.062, "bonds_along_the_face": 0.125, "share_with_under_four_bonds": 0.062}, "largest_force_left_ev_angstrom": 0.071, "quench_ps": 13.8, "structure_from_learned_potential": {"lattice_angstrom": [[10.88, 0.0, 0.0], [0.0, 10.88, 0.0], [0.0, 0.0, 32.254]], "sites_fractional": [["Si", 0.9766, 0.987, 0.4221], ["Si", 0.288, 0.2647, 0.4264], ["Si", 0.9879, 0.4723, 0.4222], ["Si", 0.251, 0.8381, 0.4479], ["Si", 0.4852, 0.9809, 0.4161], ["Si", 0.7764, 0.268, 0.4235], ["Si", 0.5577, 0.5422, 0.4146], ["Si", 0.7119, 0.6971, 0.4152], ["Si", 0.133, 0.3636, 0.383], ["Si", 0.379, 0.1271, 0.3772], ["Si", 0.1316, 0.8765, 0.385], ["Si", 0.388, 0.6142, 0.377], ["Si", 0.6364, 0.3736, 0.3784], ["Si", 0.868, 0.1208, 0.3788], ["Si", 0.6252, 0.8639, 0.3779], ["Si", 0.8813, 0.6167, 0.3795], ["Si", 0.0019, 0.2456, 0.3387], ["Si", 0.2469, 0.0016, 0.3382], ["Si", 0.0058, 0.751, 0.3401], ["Si", 0.2481, 0.4961, 0.3391], ["Si", 0.5049, 0.2525, 0.337], ["Si", 0.7456, 0.9967, 0.337], ["Si", 0.4968, 0.748, 0.3356], ["Si", 0.7546, 0.5, 0.3357], ["Si", 0.125, 0.125, 0.2951], ["Si", 0.375, 0.375, 0.2951], ["Si", 0.125, 0.625, 0.2951], ["Si", 0.375, 0.875, 0.2951], ["Si", 0.625, 0.125, 0.2951], ["Si", 0.875, 0.375, 0.2951], ["Si", 0.625, 0.625, 0.2951], ["Si", 0.875, 0.875, 0.2951], ["Si", 0.0, 0.0, 0.253], ["Si", 0.25, 0.25, 0.253], ["Si", 0.0, 0.5, 0.253], ["Si", 0.25, 0.75, 0.253], ["Si", 0.5, 0.0, 0.253], ["Si", 0.75, 0.25, 0.253], ["Si", 0.5, 0.5, 0.253], ["Si", 0.75, 0.75, 0.253], ["Si", 0.125, 0.375, 0.2108], ["Si", 0.375, 0.125, 0.2108], ["Si", 0.125, 0.875, 0.2108], ["Si", 0.375, 0.625, 0.2108], ["Si", 0.625, 0.375, 0.2108], ["Si", 0.875, 0.125, 0.2108], ["Si", 0.625, 0.875, 0.2108], ["Si", 0.875, 0.625, 0.2108], ["Si", 0.0, 0.25, 0.1687], ["Si", 0.25, 0.0, 0.1687], ["Si", 0.0, 0.75, 0.1687], ["Si", 0.25, 0.5, 0.1687], ["Si", 0.5, 0.25, 0.1687], ["Si", 0.75, 0.0, 0.1687], ["Si", 0.5, 0.75, 0.1687], ["Si", 0.75, 0.5, 0.1687], ["Si", 0.125, 0.125, 0.1265], ["Si", 0.375, 0.375, 0.1265], ["Si", 0.125, 0.625, 0.1265], ["Si", 0.375, 0.875, 0.1265], ["Si", 0.625, 0.125, 0.1265], ["Si", 0.875, 0.375, 0.1265], ["Si", 0.625, 0.625, 0.1265], ["Si", 0.875, 0.875, 0.1265], ["Si", 0.9943, 0.0053, 0.0849], ["Si", 0.2537, 0.2478, 0.0818], ["Si", 0.0009, 0.4959, 0.0835], ["Si", 0.2527, 0.7471, 0.0863], ["Si", 0.5051, 0.9917, 0.084], ["Si", 0.7465, 0.2559, 0.0839], ["Si", 0.4963, 0.4995, 0.0821], ["Si", 0.7534, 0.7468, 0.0836], ["Si", 0.1344, 0.3824, 0.0397], ["Si", 0.3774, 0.1075, 0.0398], ["Si", 0.1161, 0.8638, 0.048], ["Si", 0.374, 0.6336, 0.0405], ["Si", 0.6182, 0.3714, 0.0377], ["Si", 0.8692, 0.1293, 0.0432], ["Si", 0.64, 0.8784, 0.0404], ["Si", 0.8665, 0.6109, 0.0404], ["Si", 0.9954, 0.2611, 0.0027], ["Si", 0.2385, 0.9713, 0.004], ["Si", 0.0161, 0.7219, 0.0048], ["Si", 0.2329, 0.5345, 0.9956], ["Si", 0.531, 0.2027, 0.9998], ["Si", 0.7532, 0.0044, 0.989], ["Si", 0.5171, 0.7452, 0.9993], ["Si", 0.7097, 0.524, 0.9932], ["O", 0.4435, 0.2403, 0.9604], ["O", 0.946, 0.2482, 0.6607], ["O", 0.7647, 0.2046, 0.7583], ["O", 0.8418, 0.8225, 0.5305], ["O", 0.6372, 0.88, 0.6679], ["O", 0.5134, 0.079, 0.5148], ["Si", 0.8239, 0.6208, 0.7123], ["Si", 0.3895, 0.4271, 0.6393], ["Si", 0.4239, 0.3852, 0.7739], ["O", 0.5908, 0.8143, 0.8907], ["O", 0.7863, 0.7634, 0.7207], ["O", 0.3582, 0.2919, 0.6574], ["O", 0.4029, 0.5155, 0.5235], ["Si", 0.5034, 0.9053, 0.761], ["N", 0.8402, 0.3934, 0.8111], ["O", 0.158, 0.9751, 0.961], ["O", 0.3601, 0.3744, 0.4519], ["Si", 0.9354, 0.7626, 0.8584], ["O", 0.9108, 0.3551, 0.9756], ["Si", 0.6846, 0.1123, 0.7292], ["O", 0.9038, 0.6498, 0.8267], ["N", 0.2291, 0.783, 0.8039], ["Si", 0.6633, 0.8435, 0.7153], ["O", 0.3357, 0.21, 0.5554], ["O", 0.0672, 0.1841, 0.9663], ["Si", 0.4286, 0.1498, 0.7497], ["N", 0.5257, 0.5058, 0.6306], ["O", 0.6957, 0.5889, 0.7858], ["Si", 0.2073, 0.1532, 0.5704], ["O", 0.1572, 0.4054, 0.7002], ["O", 0.7962, 0.1649, 0.6067], ["O", 0.4671, 0.4034, 0.9005], ["O", 0.1457, 0.5423, 0.8039], ["O", 0.885, 0.3304, 0.8923], ["O", 0.0383, 0.8767, 0.5745], ["N", 0.7661, 0.0116, 0.8781], ["Si", 0.2672, 0.7175, 0.6338], ["O", 0.757, 0.1112, 0.6853], ["Si", 0.306, 0.5389, 0.5605], ["O", 0.0147, 0.0411, 0.8997], ["O", 0.6988, 0.9472, 0.4774], ["O", 0.4629, 0.861, 0.8063], ["Si", 0.8772, 0.4209, 0.9322], ["O", 0.8829, 0.371, 0.4354], ["Si", 0.2095, 0.5428, 0.6929], ["O", 0.5883, 0.741, 0.6023], ["Si", 0.4542, 0.4228, 0.4888], ["O", 0.8116, 0.7917, 0.6233], ["O", 0.2944, 0.0125, 0.8333], ["O", 0.2434, 0.4935, 0.8796], ["O", 0.2319, 0.0176, 0.589], ["Si", 0.8013, 0.2177, 0.6531], ["O", 0.3923, 0.8764, 0.4374], ["O", 0.553, 0.5037, 0.4635], ["O", 0.2001, 0.938, 0.4818], ["O", 0.7098, 0.3356, 0.657], ["O", 0.7242, 0.2055, 0.4643], ["Si", 0.2015, 0.4389, 0.8352], ["O", 0.4502, 0.5276, 0.7548], ["O", 0.7577, 0.5471, 0.6211], ["Si", 0.4785, 0.1956, 0.5429], ["Si", 0.7205, 0.8761, 0.9036], ["O", 0.1689, 0.1761, 0.6858], ["O", 0.3525, 0.8326, 0.8794], ["Si", 0.069, 0.1735, 0.6479], ["O", 0.7064, 0.9076, 0.9522], ["O", 0.0384, 0.7214, 0.5116], ["Si", 0.3285, 0.8652, 0.8305], ["O", 0.3095, 0.4801, 0.9563], ["O", 0.2496, 0.1708, 0.463], ["Si", 0.1987, 0.6602, 0.7808], ["Si", 0.1318, 0.6216, 0.4937], ["N", 0.3433, 0.2796, 0.7408], ["Si", 0.2584, 0.2909, 0.6966], ["Si", 0.9171, 0.0302, 0.8616], ["Si", 0.1512, 0.0795, 0.484], ["O", 0.446, 0.1725, 0.7999], ["N", 0.5871, 0.373, 0.7766], ["O", 0.2367, 0.7, 0.4678], ["Si", 0.4051, 0.1053, 0.8431], ["O", 0.9135, 0.6228, 0.6717], ["O", 0.9042, 0.5664, 0.7507], ["Si", 0.675, 0.8497, 0.6209], ["O", 0.556, 0.0824, 0.4423], ["Si", 0.6668, 0.4779, 0.6541], ["Si", 0.4582, 0.774, 0.9082], ["Si", 0.8011, 0.8449, 0.4828], ["Si", 0.3623, 0.5036, 0.9101], ["O", 0.7347, 0.1102, 0.5305], ["Si", 0.1209, 0.94, 0.6098], ["O", 0.1307, 0.2292, 0.6053], ["O", 0.9506, 0.6517, 0.5843], ["N", 0.6845, 0.538, 0.705], ["O", 0.7449, 0.7175, 0.4644], ["O", 0.95, 0.7595, 0.9601], ["Si", 0.6041, 0.5168, 0.7528], ["O", 0.0545, 0.7247, 0.8873], ["O", 0.1891, 0.8404, 0.6375], ["O", 0.6859, 0.2115, 0.8329], ["O", 0.1673, 0.6182, 0.6522], ["O", 0.0839, 0.3478, 0.841], ["N", 0.1268, 0.6372, 0.9756], ["Si", 0.7162, 0.2982, 0.7943], ["O", 0.4495, 0.8059, 0.958], ["O", 0.9702, 0.5307, 0.9206], ["Si", 0.8392, 0.549, 0.7965], ["O", 0.1794, 0.5457, 0.5339], ["O", 0.3101, 0.432, 0.5961], ["Si", 0.9652, 0.7674, 0.552], ["O", 0.0603, 0.5303, 0.4621], ["O", 0.0376, 0.03, 0.6382], ["O", 0.6094, 0.6335, 0.9842], ["N", 0.6511, 0.9683, 0.748], ["O", 0.5315, 0.0389, 0.8577], ["O", 0.536, 0.7814, 0.7338], ["O", 0.9314, 0.1605, 0.8365], ["O", 0.4015, 0.7322, 0.6569], ["O", 0.8201, 0.7736, 0.89], ["Si", 0.4744, 0.2607, 0.9121], ["O", 0.5504, 0.174, 0.7222], ["O", 0.7455, 0.4806, 0.9454], ["Si", 0.6543, 0.1164, 0.8689], ["O", 0.3296, 0.3952, 0.8133], ["O", 0.3735, 0.1981, 0.8809], ["Si", 0.0316, 0.6611, 0.9324], ["O", 0.4364, 0.6285, 0.9045], ["O", 0.9014, 0.0092, 0.9705], ["N", 0.342, 0.666, 0.5889], ["O", 0.9114, 0.8792, 0.4497], ["O", 0.6118, 0.2073, 0.9062], ["O", 0.5152, 0.3121, 0.5138], ["Si", 0.9384, 0.3098, 0.845], ["Si", 0.8624, 0.6515, 0.6249], ["O", 0.196, 0.6352, 0.7322], ["O", 0.3489, 0.5087, 0.68], ["O", 0.3979, 0.0039, 0.7443], ["O", 0.6641, 0.9675, 0.5924], ["Si", 0.0299, 0.049, 0.949], ["O", 0.1223, 0.1308, 0.5295], ["O", 0.5658, 0.1907, 0.5837], ["Si", 0.6469, 0.087, 0.4871], ["Si", 0.4771, 0.6595, 0.6195], ["Si", 0.6912, 0.1071, 0.5775], ["O", 0.6471, 0.1164, 0.9853], ["O", 0.03, 0.0872, 0.4553], ["O", 0.9528, 0.8998, 0.8381]]}, "structure_after_r2scan": {"lattice_angstrom": [[10.88, 0.0, 0.0], [0.0, 10.88, 0.0], [0.0, 0.0, 32.254]], "sites_fractional": [["Si", 0.9693, 0.9975, 0.4231], ["Si", 0.2838, 0.2713, 0.4263], ["Si", 0.9816, 0.4778, 0.4229], ["Si", 0.2421, 0.8483, 0.4488], ["Si", 0.4782, 0.987, 0.4172], ["Si", 0.7711, 0.275, 0.4246], ["Si", 0.5591, 0.5479, 0.4164], ["Si", 0.7106, 0.7032, 0.416], ["Si", 0.1282, 0.3682, 0.3844], ["Si", 0.375, 0.1322, 0.3778], ["Si", 0.1247, 0.8835, 0.3851], ["Si", 0.392, 0.6109, 0.3764], ["Si", 0.6314, 0.3779, 0.3778], ["Si", 0.8622, 0.1282, 0.3784], ["Si", 0.6214, 0.8691, 0.38], ["Si", 0.8779, 0.6212, 0.38], ["Si", 0.002, 0.2478, 0.3388], ["Si", 0.2461, 0.0037, 0.3385], ["Si", 0.0043, 0.7522, 0.3402], ["Si", 0.2457, 0.4964, 0.3395], ["Si", 0.5034, 0.252, 0.3369], ["Si", 0.7442, 0.9967, 0.3374], ["Si", 0.4988, 0.7507, 0.3361], ["Si", 0.7547, 0.5015, 0.3357], ["Si", 0.125, 0.125, 0.2951], ["Si", 0.375, 0.375, 0.2951], ["Si", 0.125, 0.625, 0.2951], ["Si", 0.375, 0.875, 0.2951], ["Si", 0.625, 0.125, 0.2951], ["Si", 0.875, 0.375, 0.2951], ["Si", 0.625, 0.625, 0.2951], ["Si", 0.875, 0.875, 0.2951], ["Si", 0.0, 0.0, 0.253], ["Si", 0.25, 0.25, 0.253], ["Si", 0.0, 0.5, 0.253], ["Si", 0.25, 0.75, 0.253], ["Si", 0.5, 0.0, 0.253], ["Si", 0.75, 0.25, 0.253], ["Si", 0.5, 0.5, 0.253], ["Si", 0.75, 0.75, 0.253], ["Si", 0.125, 0.375, 0.2108], ["Si", 0.375, 0.125, 0.2108], ["Si", 0.125, 0.875, 0.2108], ["Si", 0.375, 0.625, 0.2108], ["Si", 0.625, 0.375, 0.2108], ["Si", 0.875, 0.125, 0.2108], ["Si", 0.625, 0.875, 0.2108], ["Si", 0.875, 0.625, 0.2108], ["Si", 0.0, 0.25, 0.1687], ["Si", 0.25, 0.0, 0.1687], ["Si", 0.0, 0.75, 0.1687], ["Si", 0.25, 0.5, 0.1687], ["Si", 0.5, 0.25, 0.1687], ["Si", 0.75, 0.0, 0.1687], ["Si", 0.5, 0.75, 0.1687], ["Si", 0.75, 0.5, 0.1687], ["Si", 0.125, 0.125, 0.1265], ["Si", 0.375, 0.375, 0.1265], ["Si", 0.125, 0.625, 0.1265], ["Si", 0.375, 0.875, 0.1265], ["Si", 0.625, 0.125, 0.1265], ["Si", 0.875, 0.375, 0.1265], ["Si", 0.625, 0.625, 0.1265], ["Si", 0.875, 0.875, 0.1265], ["Si", 0.992, 0.0097, 0.0856], ["Si", 0.2509, 0.25, 0.0822], ["Si", 0.9996, 0.4974, 0.0837], ["Si", 0.2517, 0.7489, 0.0867], ["Si", 0.5042, 0.9925, 0.0843], ["Si", 0.7463, 0.2572, 0.0842], ["Si", 0.4955, 0.501, 0.0825], ["Si", 0.751, 0.7488, 0.084], ["Si", 0.135, 0.3865, 0.0397], ["Si", 0.3785, 0.1134, 0.0407], ["Si", 0.1131, 0.8669, 0.049], ["Si", 0.3735, 0.636, 0.0413], ["Si", 0.6186, 0.3754, 0.0385], ["Si", 0.8702, 0.1337, 0.0429], ["Si", 0.6398, 0.8821, 0.0408], ["Si", 0.8654, 0.614, 0.041], ["Si", 0.9967, 0.2662, 0.0031], ["Si", 0.2308, 0.9844, 0.0066], ["Si", 0.0141, 0.7264, 0.0059], ["Si", 0.233, 0.5396, 0.9965], ["Si", 0.5318, 0.209, 0.0005], ["Si", 0.7569, 0.0121, 0.9923], ["Si", 0.5168, 0.7494, 0.0013], ["Si", 0.7088, 0.5287, 0.9945], ["O", 0.4458, 0.2485, 0.961], ["O", 0.9392, 0.2595, 0.6613], ["O", 0.7623, 0.2126, 0.7585], ["O", 0.8305, 0.8317, 0.532], ["O", 0.6306, 0.887, 0.6693], ["O", 0.5037, 0.0868, 0.5165], ["Si", 0.8195, 0.6294, 0.7131], ["Si", 0.3833, 0.4384, 0.6393], ["Si", 0.4224, 0.392, 0.7747], ["O", 0.5904, 0.825, 0.8938], ["O", 0.7822, 0.7717, 0.7222], ["O", 0.3521, 0.3041, 0.6581], ["O", 0.3936, 0.524, 0.5228], ["Si", 0.5011, 0.9142, 0.7624], ["N", 0.8385, 0.4011, 0.8117], ["O", 0.161, 0.9806, 0.9622], ["O", 0.3562, 0.3815, 0.4519], ["Si", 0.9339, 0.7699, 0.8595], ["O", 0.9094, 0.3576, 0.976], ["Si", 0.6815, 0.1208, 0.7295], ["O", 0.9016, 0.6567, 0.8279], ["N", 0.2293, 0.7944, 0.8061], ["Si", 0.6592, 0.8513, 0.7165], ["O", 0.3274, 0.2215, 0.5566], ["O", 0.0708, 0.189, 0.9672], ["Si", 0.4256, 0.1575, 0.7505], ["N", 0.5199, 0.5166, 0.631], ["O", 0.6925, 0.5966, 0.787], ["Si", 0.1978, 0.1654, 0.5703], ["O", 0.1552, 0.4185, 0.7025], ["O", 0.7889, 0.1769, 0.6069], ["O", 0.4705, 0.4147, 0.902], ["O", 0.1511, 0.5528, 0.8048], ["O", 0.884, 0.3375, 0.8929], ["O", 0.0271, 0.8889, 0.5746], ["N", 0.7678, 0.0211, 0.88], ["Si", 0.2609, 0.7289, 0.6336], ["O", 0.7523, 0.1205, 0.6854], ["Si", 0.2987, 0.5492, 0.5602], ["O", 0.0187, 0.0479, 0.9], ["O", 0.6871, 0.9533, 0.4789], ["O", 0.4634, 0.8722, 0.8083], ["Si", 0.8755, 0.4263, 0.9331], ["O", 0.8759, 0.378, 0.4373], ["Si", 0.2068, 0.5558, 0.6938], ["O", 0.5825, 0.7514, 0.6032], ["Si", 0.4483, 0.4297, 0.4891], ["O", 0.8057, 0.8014, 0.6248], ["O", 0.2949, 0.0236, 0.8353], ["O", 0.2451, 0.5009, 0.8804], ["O", 0.2213, 0.0291, 0.5884], ["Si", 0.7947, 0.2282, 0.6534], ["O", 0.3851, 0.8838, 0.4392], ["O", 0.5523, 0.5071, 0.4649], ["O", 0.1906, 0.9487, 0.4826], ["O", 0.703, 0.3454, 0.6581], ["O", 0.7168, 0.2111, 0.4648], ["Si", 0.202, 0.4473, 0.836], ["O", 0.4472, 0.5353, 0.756], ["O", 0.7524, 0.5574, 0.6223], ["Si", 0.4697, 0.2043, 0.5441], ["Si", 0.7215, 0.8858, 0.9059], ["O", 0.1621, 0.1895, 0.6863], ["O", 0.3529, 0.8453, 0.8817], ["Si", 0.0624, 0.185, 0.6484], ["O", 0.7094, 0.9163, 0.9544], ["O", 0.0277, 0.7314, 0.5119], ["Si", 0.329, 0.8765, 0.8325], ["O", 0.3098, 0.4861, 0.9571], ["O", 0.2463, 0.1782, 0.4633], ["Si", 0.2018, 0.6723, 0.7819], ["Si", 0.1215, 0.6316, 0.4941], ["N", 0.3406, 0.2873, 0.7415], ["Si", 0.2536, 0.3023, 0.6976], ["Si", 0.9183, 0.038, 0.8626], ["Si", 0.1443, 0.0911, 0.4841], ["O", 0.4458, 0.181, 0.8005], ["N", 0.5854, 0.3814, 0.7776], ["O", 0.2264, 0.7104, 0.4687], ["Si", 0.4066, 0.1158, 0.8442], ["O", 0.9091, 0.632, 0.6725], ["O", 0.9002, 0.5753, 0.7514], ["Si", 0.6691, 0.8592, 0.6221], ["O", 0.5446, 0.0903, 0.4442], ["Si", 0.6607, 0.488, 0.6547], ["Si", 0.4572, 0.7847, 0.9105], ["Si", 0.7923, 0.854, 0.4839], ["Si", 0.3632, 0.5125, 0.9111], ["O", 0.7248, 0.1184, 0.5312], ["Si", 0.1115, 0.9513, 0.6095], ["O", 0.1226, 0.241, 0.6057], ["O", 0.9449, 0.6628, 0.5853], ["N", 0.6798, 0.5476, 0.7059], ["O", 0.7426, 0.7244, 0.4653], ["O", 0.9481, 0.7646, 0.9614], ["Si", 0.601, 0.5252, 0.7538], ["O", 0.0527, 0.731, 0.8885], ["O", 0.1811, 0.8507, 0.6365], ["O", 0.6874, 0.2182, 0.8334], ["O", 0.162, 0.6304, 0.6534], ["O", 0.0824, 0.359, 0.842], ["N", 0.1257, 0.6423, 0.977], ["Si", 0.7148, 0.3057, 0.7947], ["O", 0.4473, 0.8139, 0.9607], ["O", 0.9679, 0.5371, 0.9223], ["Si", 0.8363, 0.5569, 0.7972], ["O", 0.1704, 0.5577, 0.5347], ["O", 0.3039, 0.4429, 0.5962], ["Si", 0.9555, 0.7779, 0.5524], ["O", 0.051, 0.5382, 0.4631], ["O", 0.0314, 0.0412, 0.6391], ["O", 0.6088, 0.638, 0.9856], ["N", 0.6476, 0.9772, 0.7487], ["O", 0.5324, 0.0492, 0.8593], ["O", 0.5327, 0.7893, 0.7358], ["O", 0.9329, 0.1683, 0.8374], ["O", 0.3948, 0.7446, 0.6569], ["O", 0.8195, 0.7825, 0.8913], ["Si", 0.4774, 0.2715, 0.9128], ["O", 0.5473, 0.1823, 0.7231], ["O", 0.7438, 0.4852, 0.9467], ["Si", 0.6561, 0.1257, 0.8701], ["O", 0.3292, 0.4003, 0.8144], ["O", 0.3759, 0.2096, 0.8818], ["Si", 0.0303, 0.667, 0.9335], ["O", 0.4338, 0.6395, 0.9065], ["O", 0.9053, 0.0134, 0.9707], ["N", 0.336, 0.675, 0.5892], ["O", 0.9035, 0.8935, 0.4518], ["O", 0.6149, 0.2184, 0.9071], ["O", 0.5077, 0.3208, 0.5153], ["Si", 0.9373, 0.3181, 0.8455], ["Si", 0.8573, 0.6614, 0.6259], ["O", 0.1967, 0.6483, 0.7332], ["O", 0.3449, 0.5208, 0.6802], ["O", 0.3949, 0.0117, 0.7457], ["O", 0.6581, 0.9784, 0.5945], ["Si", 0.0319, 0.0546, 0.9493], ["O", 0.1135, 0.1453, 0.5292], ["O", 0.5568, 0.1988, 0.585], ["Si", 0.6366, 0.094, 0.488], ["Si", 0.4708, 0.67, 0.6198], ["Si", 0.683, 0.1171, 0.5784], ["O", 0.6464, 0.1222, 0.9864], ["O", 0.0237, 0.1005, 0.4551], ["O", 0.9519, 0.9071, 0.8391]]}, "definitions": "The barrier for holes is the channel's valence edge less the insulator's, and that for electrons is the insulator's conduction edge less the channel's. By our own rule, the glass's valence edge passes over one filled level for every 20 anions, which in oxides usually puts it 0.2 to 0.7 eV under the highest, and with nitrogen can put it further. Its conduction edge passes over up to as many empty levels that are spread over fewer than ten atoms.", "run_times": ["r²SCAN and HSE06 on the channel's crystal in our DFT code (8 atoms): 26 s on 16 vCPUs (Intel Xeon).", "melt, quench and vibrations of the glass with PET-MAD, 6 runs (119 atoms): 1,652 to 2,579 s each on 4 vCPUs (AMD EPYC).", "r²SCAN relaxation of the glass in our DFT code, 6 runs (119 atoms): 101 to 241 s each on 16 vCPUs (AMD EPYC, Intel Xeon).", "levels of the glass in our DFT code, once with HSE06 and twice with dielectric-dependent PBE0, 6 runs (119 atoms): 208 to 285 s each on 16 vCPUs (AMD EPYC).", "melt and quench of the insulator on the channel with PET-MAD, 10 runs (234 atoms): 752 to 1,175 s each on 16 vCPUs (AMD EPYC, Intel Xeon).", "r²SCAN relaxation of the stack in our DFT code, 10 runs (234 atoms): 81 to 253 s each on 16 vCPUs (AMD EPYC, Intel Xeon)."]}